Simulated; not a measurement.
{"formula": "Ba2GdInTe5", "space_group": "Cmc2_1", "property": "the f ion's valence, multiplet and levels, and the gap that they leave", "method": {"name": "the Hubbard-I limit, starting from the crystal as relaxed in r²SCAN+rVV10", "program": "Elk 10.2.4; Quantum ESPRESSO 7.5 for the free ion's tabulated level and orbital", "run_in": "PBEsol", "as_run": ["Hubbard-I limit, from all-electron PBEsol without spin in Elk, with Gd's 4f electrons held in its core. The model omits their mixing with the bands, and their crystal field. The count is changed on every Gd at once, so a dilute one's levels may differ."], "by_quantity": ["effective moment of the f ion: the free ion's multiplets, at 300 K", "position of the lowest empty 4f level, valence of the f ion: Hubbard-I limit"], "in_general": "All-electron PBEsol holds the f electrons in the core. Half an electron more or fewer gives the energy to gain or lose one. The free ion's multiplets are added, scaled to the lanthanides' measured spectra and ionisation energies (NIST). Mixing, crystal field and relaxation are left out. The loss energy is within 0.4 eV of EuO's and Ce₂O₃'s measured gaps, the gain energy 1 eV under Eu₂O₃'s (arXiv:1203.6771, cond-mat/0503667). Elk gives the crystal's levels, Quantum ESPRESSO the free ion's level and orbital, and TRIQS its multiplets. Our own scripts integrate the orbital's repulsion, add these up and choose the valence.", "caveats": ["PBEsol puts the filled bands too high.", "The f level, and any gap that it sets, moves by about 0.3 eV with the size of the sphere in which the f electrons are held."]}, "notes": ["Hubbard-I limit, from all-electron PBEsol without spin in Elk, with Gd's 4f electrons held in its core. The model omits their mixing with the bands, and their crystal field. The count is changed on every Gd at once, so a dilute one's levels may differ.", "The free ion's ground multiplet is ⁸S7/2, with g = 1.99 and a saturated moment of 7.0 μB, and the next lies 3.7 eV higher. Its effective moment at 300 K is 7.9 μB."], "values": {"f_ion's_valence_in_the_Hubbard-I_limit": 3, "energy_to_lift_an_f_electron_into_the_empty_bands_in_the_Hubbard-I_limit_in_eV": 9.1, "energy_to_bring_an_electron_from_the_filled_bands_into_the_f_shell_in_the_Hubbard-I_limit_in_eV": 4.9, "gap_in_the_Hubbard-I_limit_where_it_is_zero_or_a_4f_level_sets_it_in_eV": null, "PBEsol_gap_of_the_bands_other_than_f_at_the_valence_in_the_Hubbard-I_limit_in_eV": 0.6, "free_f_ion's_effective_moment_at_300_K_in_μB": 7.9}, "structure": {"cell": {"a": 4.56, "b": 20.265, "c": 14.185}, "sites": [["Ba", "4a", 0, 0.1189, 0], ["Ba", "4a", 0, 0.1298, 0.3659], ["Gd", "4a", 0, 0.2085, 0.6645], ["In", "4a", 0, 0.4438, 0.2485], ["Te", "4a", 0, 0.048, 0.6315], ["Te", "4a", 0, 0.2925, 0.0196], ["Te", "4a", 0, 0.3102, 0.319], ["Te", "4a", 0, 0.3569, 0.6808], ["Te", "4a", 0, 0.4958, 0.9207]], "relaxed_in": "r²SCAN+rVV10", "starting_structure": "a measured one from the Crystallography Open Database"}, "notes_on_the_results": {"notes": ["Gd is trivalent here, with seven 4f electrons. For each Gd, it would cost 9.1 eV to lift one into the empty bands and 4.9 eV to bring one in from the filled bands.", "With trivalent Gd, the other bands have a gap of 0.6 eV, which PBEsol usually makes 1 to 2 eV too small. PBEsol puts the filled bands too high. With Eu³⁺ filling the cells of 15 hosts, the cost of gaining an electron came out 0.2 to 2 eV under the peak of its charge-transfer absorption in them (Dorenbos, J. Mater. Chem. C 11, 8129, 2023), and least so beside Ti, V or S. The 4f levels lie outside that gap, though they may lie just inside the true one.", "Before rounding, the two costs add up to 14.0 eV. Of that, 0.6 eV is the bands' gap, and +5.1 eV comes from Hund's rules and spin–orbit coupling. The other 8.3 eV is mostly the screened repulsion U between evenly spread 4f electrons, and partly the Fermi level's shift as the other bands fill or empty.", "Leaving the ion in an excited multiplet gives further strong peaks, which cost up to 0.6 eV more in photoemission (for the strongest peak)."]}, "run_times": {"this_calculation": ["Elk, PBEsol all-electron ground state with f electrons in the core, 3 runs (18 atoms): 14 to 57 min each on 16 vCPUs (AMD EPYC), summing to 85 min."]}}